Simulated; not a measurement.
{"formula": "C16H12K2O6", "space_group": "P2_1/c", "property": "point defect", "of": {"defect": "Cl on O's site", "site": ["O", "4e", 0.0805, 0.6559, 0.3218]}, "method": {"name": "DD-RSH-CAM supercell at one k-point, with the atoms held where r²SCAN+rVV10 left them after a search in PBEsol, and corrected for its size", "program": "VASP 6.6.1, with our DFT code for the band gap and the permittivities, and pydefect 0.10.1 for the correction", "known_error": "Seventeen donors' levels were 0.19 eV from measured ones on average, but the six deeper than 0.1 eV were 0.4 off and the worst 1.7."}, "notes": ["Only the nearest neighbours are listed, so longer bonds may be left out.", "The remaining notes are on the crystal's structure and ground state.", "The gap in r²SCAN+rVV10 is typically 20 to 30% too narrow, by our tests."], "caution": "Some of these results are doubtful; see the notes after them.", "values": {"host_band_gap_eV": 6.6, "stable_charges": [1, 0, -1], "transition_levels": [{"charges": "+1/0", "above_valence_band_eV": 3.81, "below_conduction_band_eV": 2.79}, {"charges": "0/-1", "above_valence_band_eV": 6.47, "below_conduction_band_eV": 0.13}]}, "structure": {"cell": {"a": 18.119, "b": 3.916, "c": 11.206, "beta": 108.36}, "sites": [["K", "4e", 0.0613, 0.1816, 0.1496], ["H", "4e", 0.1917, 0.7118, 0.2439], ["H", "4e", 0.2321, 0.1177, 0.6132], ["H", "4e", 0.3221, 0.5962, 0.7471], ["H", "4e", 0.362, 0.1891, 0.1178], ["H", "4e", 0.4356, 0.6427, 0.5472], ["H", "4e", 0.492, 0.2308, 0.1055], ["C", "4e", 0.1225, 0.7137, 0.9236], ["C", "4e", 0.2022, 0.5956, 0.9281], ["C", "4e", 0.2288, 0.6548, 0.8255], ["C", "4e", 0.2515, 0.0712, 0.5326], ["C", "4e", 0.3015, 0.5457, 0.8263], ["C", "4e", 0.3249, 0.1822, 0.5353], ["C", "4e", 0.3492, 0.1301, 0.4304], ["C", "4e", 0.4678, 0.068, 0.0228], ["O", "4e", 0.0805, 0.6559, 0.3218], ["O", "4e", 0.1012, 0.674, 0.0197], ["O", "4e", 0.4186, 0.2395, 0.4211]], "relaxed_in": "r²SCAN+rVV10", "starting_structure": "a measured one from the Crystallography Open Database"}, "ground_state": {"method": "r²SCAN+rVV10", "program": "our DFT code", "energy_above_hull_meV_per_atom": 178, "magnetic_order": "none"}, "notes_on_the_results": {"notes": ["Charges from +1 to −1 were calculated, in a supercell of 216 atoms whose images lie 11.2 Å apart. There, at one mean-value k-point, away from Γ, VASP relaxed twelve defect structures with PBEsol, and then, with r²SCAN+rVV10, the best at each charge that the defect held. A relaxation stops, often at its first step in the second functional, once it is predicted to gain under 4 meV more in the first or 8 meV in the second, and that gain is counted. One that runs out of steps may have up to 50 meV left. The size correction (after Kumagai and Oba) uses a static permittivity of 3.1 to 4.4 by axis. Of three sites it is on the one that is lowest at a charge of +1, by 0.12 and 1.83 eV in PBEsol. Its other charges were started only there, and on another site its levels may differ.", "VASP then ran DD-RSH-CAM on three of the defect's structures and on the perfect cell, with the atoms held. Those are the states that were stable in r²SCAN or might become so, and the hybrid hasn't tested any other charge. The valence-band top is the perfect cell's highest level, moved by r²SCAN's step from its k-point to the true top, and the gap of 6.6 eV is DD-RSH-CAM's by our DFT code. DD-RSH-CAM's share of exact exchange falls from 100% at short range to 37% at long range, which is the inverse of the crystal's electronic permittivity, and is half way between at 0.4 Å.", "As the Fermi level rises through the gap, the defect's charge goes from +1 to 0, then −1. (+1/0) lies 3.81 eV above the valence-band top and 2.79 eV below the conduction-band bottom. (0/−1) lies 6.47 eV above the valence-band top and 0.13 eV below the conduction-band bottom.", "Counting from the valence-band top, the study from r²SCAN+rVV10's energies, in HSE06's gap of 4.7 eV, has (+1/0) at 2.67 eV; (0/−1) at 4.62 eV. That puts (+1/0) 2.03 eV and (0/−1) 0.08 eV below HSE06's conduction-band bottom.", "At a charge of +1, it has 1 C at 1.79 Å, where O had 1 C at 1.26 Å, and lies 0.4 Å off the site. At a charge of 0, with one unpaired electron and 70% of the atoms' spin on four C and one O, it has 1 C at 1.85 Å, where O had 1 C at 1.26 Å, and lies 0.5 Å off the site. At a charge of −1, it has 1 C at 1.87 Å, where O had 1 C at 1.26 Å, and lies 0.6 Å off the site.", "At a charge of −1, DD-RSH-CAM leaves a force of 2.7 eV/Å, net of any in the perfect cell, on an atom, so that state might gain up to some tenths of an eV by relaxing.", "In the study in r²SCAN, the last electron at a charge of −1 is bound hardly more deeply, if at all, than one that traps itself in the perfect crystal, which gains perhaps 0.39 eV with its self-interaction avoided. So it may belong or pass to the host, and that charge may not be stable. In our tests on nine oxides of Zn, Cd or main-group metals, DD-RSH-CAM's gap was always wider than the measured one, by 0.7 eV on average. So this gap may be too wide, and levels may lie nearer one edge or both than is given."]}, "run_times": {"this_property": ["Our DFT code, r²SCAN DFPT permittivity and Born charges with their ground state (72 atoms, 18 k-points, further k-points of its own for the field's response): 39 s on 16 vCPUs (AMD EPYC).", "Our DFT code, RPA@r²SCAN dielectric matrix at one q-point with its ground state (72 atoms, 2 k-points, 3,148 empty bands, 100 eV screening cutoff): 5.8 min on 16 vCPUs (AMD EPYC).", "Our DFT code, DD-RSH-CAM single point (72 atoms, 10 k-points): 4.7 min on 32 vCPUs (Intel Xeon).", "Our DFT code, DD-RSH-CAM's screened stand-in single point with band energies (72 atoms, 10 k-points, bands at 1 k-point): 2.0 min on 32 vCPUs (AMD EPYC).", "Our DFT code, r²SCAN single point, 2 runs (72 atoms): 9 s (18 k-points) and 20 s (60 k-points) on 16 vCPUs (AMD EPYC).", "Our DFT code, r²SCAN single point with band energies, 3 runs (72 atoms): from 15 s (18 k-points, bands at 11 k-points) to 22 s (18 k-points, bands at 37 k-points) on 16 vCPUs (AMD EPYC), summing to 52 s.", "Our DFT code, HSE06 single point with band energies (72 atoms, 10 k-points, bands at 1 k-point): 3.0 min on 32 vCPUs (AMD EPYC).", "Our DFT code, r²SCAN DFPT Γ-point phonons, permittivity and Born charges with their ground state (72 atoms, 18 k-points, further k-points of its own for the field's response): 4.6 min on 16 vCPUs (AMD EPYC).", "pydefect, finite-size charge corrections, 13 runs: 3 to 5 s each on 4 vCPUs (AMD EPYC), summing to 55 s.", "Its runs, timed or not, include those on the perfect crystal, and the semilocal search for the defect's structures."]}}